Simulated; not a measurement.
{"formula": "CaCr4O8", "space_group": "R-3m", "property": "magnetic ordering temperature, exchange couplings and magnons", "method": {"name": "r²SCAN linear response, with a classical Monte Carlo", "program": "The DFT code and UppASD 6.0.2"}, "notes": ["These values belong to the calculated collinear order, which may well not be the real one, and another order would have others.", "The spins are turned slightly, with all the electrons free to relax, and the energy is mapped on E = −Σ J e·e over pairs of unit vectors, so a positive J favours parallel spins.", "The response leaves out the U with which the crystal was relaxed.", "The Curie–Weiss temperature is much rougher than an ordering temperature, and can have the wrong sign where couplings compete.", "A coupling's neighbours are the number of such pairs that an atom of its first site has, on average.", "An element's sites are numbered as they come in the structure.", "The remaining notes are on the crystal's structure and ground state.", "r²SCAN+U can choose the wrong magnetic order, or give one to a crystal that really has none."], "caution": "Some of these results are doubtful; see the notes after them.", "structure": {"cell": {"a": 5.809, "c": 16.529}, "sites": [["Ca", "3a", 0, 0, 0], ["Cr", "3b", 0, 0, 0.5], ["Cr", "9d", 0.5, 0, 0.5], ["O", "6c", 0, 0, 0.2229], ["O", "18h", 0.1645, 0.8355, 0.1052]], "relaxed_in": "r²SCAN+U (U = 1 eV on Cr)", "starting_structure": "a calculated one from the Alexandria database"}, "values": {"curie_temperature_K": 195, "mean_field_temperature_K": 343, "curie_weiss_temperature_K": 316, "model_keeps_the_order": true, "magnon_bandwidth_meV": 108, "spin_wave_stiffness_meV_Å2": 54, "exchange_stiffness_pJ_per_m": 1.4, "mean_spins_with_what_they_induce_μB": {"Cr1": 2.7, "Cr2": 2.43}, "chief_couplings": [{"pair": "Cr1–Cr2", "distance_Å": 2.9, "neighbours": 6, "J_meV": 7.0}, {"pair": "Cr1–Cr2", "distance_Å": 5.03, "neighbours": 6, "J_meV": 1.0}, {"pair": "Cr2–Cr2", "distance_Å": 2.9, "neighbours": 4, "J_meV": 16.9}, {"pair": "Cr2–Cr2", "distance_Å": 5.03, "neighbours": 4, "J_meV": 1.1}, {"pair": "Cr2–Cr2", "distance_Å": 5.81, "neighbours": 4, "J_meV": 2.8}, {"pair": "Cr2–Cr2", "distance_Å": 5.81, "neighbours": 2, "J_meV": -0.2}, {"pair": "Cr2–Cr2", "distance_Å": 6.45, "neighbours": 2, "J_meV": 0.14}, {"pair": "Cr2–Cr2", "distance_Å": 6.45, "neighbours": 4, "J_meV": 0.03}]}, "ground_state": {"method": "r²SCAN+U", "program": "dft", "energy_above_hull_meV_per_atom": 108, "magnetic_order": "ferromagnetic", "kind_of_order_is_decided_in_this_method": false}, "notes_on_the_results": {"notes": ["An oxide or a halide without a gap is often a false metal, whose couplings can be far from the real crystal's.", "In this calculation it is a metal.", "All of one atom's couplings add up to: Cr1 +48.3, Cr2 +95.7 meV. The model fades them out between 12 and 24 Å, and each sum is of the faded ones, though the chief couplings are given whole.", "In the model this order is stable against every small turn, so no spiral, canting or other order lies lower.", "In one direction its order has next to no stiffness, since its layers or chains are hardly coupled or since couplings cancel, and a lone layer or chain of such spins never quite orders. So the Monte Carlo's figure is only an estimate: the temperature at which the order spreads across the finite sample that was simulated, or across one of its layers. Whether and where the real crystal orders would depend on its anisotropy and on quantum fluctuations, which are left out.", "The magnons are from linear spin-wave theory without anisotropy. Their stiffness is the geometric mean of three principal values that run from 5.7 to 170 meV Å². The higher magnons would be broadened by the electrons' spin flips.", "The response is on a k-mesh of 675 points, with a smearing of 0.1 eV.", "A metal's distant couplings converge slowly. In our test on 142 metals of up to 16 atoms, by the force theorem, a k-mesh 1.5 times as fine, with the couplings faded out by 36 Å, changed the mean-field temperature by a median 1%. It changed those stiffnesses and magnon speeds that we would give as values by a median 3%, and one in ten by over 14%, and it reversed the order's stability against small turns in 9 of the metals.", "The remaining notes are on the crystal's structure and ground state.", "The magnetic order is undecided, since the lowest states are too close to rank with confidence.", "The crystal comes out as a metal with its U, which suits insulators: a U favours moments, and an order of charges or orbitals that would open a gap can be missed."]}, "run_times": {"this_property": ["r²SCAN single point (13 atoms, 108 k-points, spin-polarised, light settings): 26 s on 4 vCPUs (Intel Xeon).", "r²SCAN single point with exchange couplings (13 atoms, 675 k-points, spin-polarised): 25 min on 4 vCPUs (Intel Xeon).", "UppASD, classical Heisenberg Monte Carlo temperature scan with the model's ground state and spin waves (4 spins and 2,848 couplings per cell, supercells of some thousands of spins): 7.7 min on 2 vCPUs (AMD EPYC).", "Together these used 1.9 vCPU-hours."]}}